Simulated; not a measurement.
{"formula": "Sc2NiSi", "space_group": "P2_1/m", "property": "Bader charges", "method": {"name": "r²SCAN, with Bader's analysis of the density", "program": "our DFT code", "known_error": "In our tests on over 100 crystals, our DFT code's and VASP's mean charges of an element differed by 0.01 e in the median, and by about 0.3 e at most, in perchlorates, where our DFT code's match a calculation with all the electrons."}, "notes": ["A Bader charge is not an oxidation state: in a salt it's usually smaller, and in an alloy it also counts how the atoms share the space.", "Our own script averages the atoms' charges, and gives any maximum of the density on a bond between two like atoms of a non-metal or metalloid to those atoms.", "Electrons between the atoms, as in an electride, count as an atom's unless the density has a maximum there."], "structure": {"cell": {"a": 5.376, "b": 3.959, "c": 7.006, "beta": 110.23}, "sites": [["Sc", "2e", 0.2094, 0.25, 0.4419], ["Sc", "2e", 0.2235, 0.25, 0.9134], ["Ni", "2e", 0.6183, 0.25, 0.285], ["Si", "2e", 0.6605, 0.25, 0.7863]], "relaxed_in": "r²SCAN", "starting_structure": "a calculated one from the Alexandria database"}, "values": {"mean_charges_e": {"Sc": 1.52, "Ni": -1.48, "Si": -1.57}, "mean_basin_volumes_Å3": {"Sc": 11.7, "Ni": 21.4, "Si": 25.2}}, "ground_state": {"method": "r²SCAN", "program": "our DFT code", "energy_above_hull_meV_per_atom": 33, "magnetic_order": "none"}, "run_times": {"this_property": ["Our DFT code, r²SCAN single point with Bader charges (8 atoms, 630 k-points): 13 s on 16 vCPUs (AMD EPYC)."]}}